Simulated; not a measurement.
{"series": "dissociative adsorption, as the face changes (reaction: SiH₄(g) → SiH₃* + H*; crystal: GaAs; cover of the other sites: none)", "what_changes": "the face", "about": "These values are gathered from the members' own records, and the series may have further members that aren't given here. A pair of members is compared in the methods that have both. The methods disagree on it if two put it in opposite orders, each by more than any stated margin, and it's otherwise too close to tell if one is within that margin. Signs are counted likewise. A percentage is null where the mean size is within the margin. Agreement between methods doesn't show that they're right.", "quantities": [{"quantity": "the barrier from the lowest earlier minimum on the surface to the saddle, in eV", "methods_and_checks": ["Plane-wave PAW DFT on slabs in the DFT code, with no zero-point terms. A learned potential proposed the structures, r²SCAN+rVV10 converged them, and any other method is a single point on those. This sort of step missed our check against measurements. Against 3 measured activation energies of hydrides' and HCl's sticking on Si(001) and Ge(001), with zero-point terms added and the lowest of our mechanisms for each, r²SCAN+rVV10 was off by 0.33 eV on average (98% of their mean size), and too low in each. On the same structures the error was 0.26 eV (77%) in HSE06-D3(BJ), 0.21 eV (62%) in rev-vdW-DF2, 0.19 eV (57%) in RPBE. An apparent activation energy of sticking is only a rough measure of the saddle's energy from the gas. RPBE has no dispersion term, so can put a state that dispersion binds, as it does a large adsorbed molecule, far too high. The methods' agreement is therefore also counted without it."], "members": [{"member": "(001)-c(4×4)α, at the two atoms of one dimer (bare Ga and bare As)", "r²SCAN+rVV10": 1.06, "HSE06-D3(BJ)": 1.09, "rev-vdW-DF2": 1.09, "RPBE": 1.06}, {"member": "(001)-c(4×4)β, at the two atoms of one dimer (bare As and bare As)", "note": "Its own record lists a doubt. ", "r²SCAN+rVV10": 1.63, "HSE06-D3(BJ)": 1.64, "rev-vdW-DF2": 1.61, "RPBE": 1.6}, {"member": "(001)-β2(2×4), at the two atoms of one dimer (bare As and bare As)", "note": "Its own record lists a doubt. ", "r²SCAN+rVV10": 2.11, "HSE06-D3(BJ)": 2.12, "rev-vdW-DF2": 1.92, "RPBE": 1.85, "ωB97M-V": 2.54}, {"member": "(110), at two bonded surface atoms (bare Ga and bare As)", "note": "Its own record lists a doubt.", "r²SCAN+rVV10": 1.18, "HSE06-D3(BJ)": 1.21, "rev-vdW-DF2": 1.22, "RPBE": 1.19, "ωB97M-V": 1.4}, {"member": "(111)A-2×2, at two bonded surface atoms (bare Ga and bare As)", "note": "Its own record lists a doubt. Its reaction energy is for the product in which SiH₃ goes to the Ga atom and H to the As atom, and its other values are for a path on which SiH₃ goes to the As atom and H to the Ga atom.", "r²SCAN+rVV10": 0.93, "HSE06-D3(BJ)": 0.92, "rev-vdW-DF2": 1.11, "RPBE": 1.27, "ωB97M-V": 1.12}, {"member": "(111)B-2×2, at two atoms of one trimer (bare As and bare As)", "note": "Its own record lists a doubt. ", "r²SCAN+rVV10": 1.95, "HSE06-D3(BJ)": 2.02, "rev-vdW-DF2": 1.91, "RPBE": 1.81, "ωB97M-V": 2.36}], "agreement": {"margin": 0.03, "all methods but RPBE": {"on_each_member's_sign": {"agree": 6, "disagree": 0}, "on_each_pair's_order": {"agree": 13, "disagree": 0, "too_close_to_tell": 2}}, "all methods": {"on_each_member's_sign": {"agree": 6, "disagree": 0}, "on_each_pair's_order": {"agree": 12, "disagree": 2, "too_close_to_tell": 1}}, "HSE06-D3(BJ) against r²SCAN+rVV10": {"on_each_member's_sign": {"agree": 6, "disagree": 0}, "on_each_pair's_order": {"agree": 15, "disagree": 0}, "mean_difference": 0.0233, "mean_absolute_difference_as_percent_of_the_mean_size": 1.8, "mean_absolute_difference_in_changes_between_members_as_percent_of_their_mean_size": 5.3}, "rev-vdW-DF2 against r²SCAN+rVV10": {"on_each_member's_sign": {"agree": 6, "disagree": 0}, "on_each_pair's_order": {"agree": 13, "disagree": 0, "too_close_to_tell": 2}, "mean_difference": 0.0, "mean_absolute_difference_as_percent_of_the_mean_size": 5.6, "mean_absolute_difference_in_changes_between_members_as_percent_of_their_mean_size": 23.7}, "ωB97M-V against r²SCAN+rVV10": {"on_each_member's_sign": {"agree": 4, "disagree": 0}, "on_each_pair's_order": {"agree": 6, "disagree": 0}, "mean_difference": 0.312, "mean_absolute_difference_as_percent_of_the_mean_size": 20.3, "mean_absolute_difference_in_changes_between_members_as_percent_of_their_mean_size": 21.1}, "RPBE against r²SCAN+rVV10": {"on_each_member's_sign": {"agree": 6, "disagree": 0}, "on_each_pair's_order": {"agree": 13, "disagree": 2}, "mean_difference": -0.0133, "mean_absolute_difference_as_percent_of_the_mean_size": 8.8, "mean_absolute_difference_in_changes_between_members_as_percent_of_their_mean_size": 38.6}}}, {"quantity": "the largest rise on the whole way from the reactants to the products, any desorption included, in eV", "methods_and_checks": ["Plane-wave PAW DFT on slabs in the DFT code, with no zero-point terms. A learned potential proposed the structures, r²SCAN+rVV10 converged them, and any other method is a single point on those. This sort of step missed our check against measurements. Against 3 measured activation energies of hydrides' and HCl's sticking on Si(001) and Ge(001), with zero-point terms added and the lowest of our mechanisms for each, r²SCAN+rVV10 was off by 0.33 eV on average (98% of their mean size), and too low in each. On the same structures the error was 0.26 eV (77%) in HSE06-D3(BJ), 0.21 eV (62%) in rev-vdW-DF2, 0.19 eV (57%) in RPBE. An apparent activation energy of sticking is only a rough measure of the saddle's energy from the gas. RPBE has no dispersion term, so can put a state that dispersion binds, as it does a large adsorbed molecule, far too high. The methods' agreement is therefore also counted without it."], "members": [{"member": "(001)-c(4×4)α, at the two atoms of one dimer (bare Ga and bare As)", "r²SCAN+rVV10": 1.06, "HSE06-D3(BJ)": 1.09, "rev-vdW-DF2": 1.09, "RPBE": 1.19}, {"member": "(001)-c(4×4)β, at the two atoms of one dimer (bare As and bare As)", "note": "Its own record lists a doubt. ", "r²SCAN+rVV10": 1.63, "HSE06-D3(BJ)": 1.64, "rev-vdW-DF2": 1.61, "RPBE": 1.79}, {"member": "(001)-β2(2×4), at the two atoms of one dimer (bare As and bare As)", "note": "Its own record lists a doubt. ", "r²SCAN+rVV10": 2.11, "HSE06-D3(BJ)": 2.12, "rev-vdW-DF2": 1.92, "RPBE": 2.01, "ωB97M-V": 2.54}, {"member": "(110), at two bonded surface atoms (bare Ga and bare As)", "note": "Its own record lists a doubt.", "r²SCAN+rVV10": 1.18, "HSE06-D3(BJ)": 1.21, "rev-vdW-DF2": 1.22, "RPBE": 1.33, "ωB97M-V": 1.4}, {"member": "(111)A-2×2, at two bonded surface atoms (bare Ga and bare As)", "note": "Its own record lists a doubt. Its reaction energy is for the product in which SiH₃ goes to the Ga atom and H to the As atom, and its other values are for a path on which SiH₃ goes to the As atom and H to the Ga atom.", "r²SCAN+rVV10": 0.93, "HSE06-D3(BJ)": 0.92, "rev-vdW-DF2": 1.11, "RPBE": 1.4, "ωB97M-V": 1.12}, {"member": "(111)B-2×2, at two atoms of one trimer (bare As and bare As)", "note": "Its own record lists a doubt. ", "r²SCAN+rVV10": 1.95, "HSE06-D3(BJ)": 2.02, "rev-vdW-DF2": 1.91, "RPBE": 1.95, "ωB97M-V": 2.36}], "agreement": {"margin": 0.03, "all methods but RPBE": {"on_each_member's_sign": {"agree": 6, "disagree": 0}, "on_each_pair's_order": {"agree": 13, "disagree": 0, "too_close_to_tell": 2}}, "all methods": {"on_each_member's_sign": {"agree": 6, "disagree": 0}, "on_each_pair's_order": {"agree": 12, "disagree": 2, "too_close_to_tell": 1}}, "HSE06-D3(BJ) against r²SCAN+rVV10": {"on_each_member's_sign": {"agree": 6, "disagree": 0}, "on_each_pair's_order": {"agree": 15, "disagree": 0}, "mean_difference": 0.0233, "mean_absolute_difference_as_percent_of_the_mean_size": 1.8, "mean_absolute_difference_in_changes_between_members_as_percent_of_their_mean_size": 5.3}, "rev-vdW-DF2 against r²SCAN+rVV10": {"on_each_member's_sign": {"agree": 6, "disagree": 0}, "on_each_pair's_order": {"agree": 13, "disagree": 0, "too_close_to_tell": 2}, "mean_difference": 0.0, "mean_absolute_difference_as_percent_of_the_mean_size": 5.6, "mean_absolute_difference_in_changes_between_members_as_percent_of_their_mean_size": 23.7}, "ωB97M-V against r²SCAN+rVV10": {"on_each_member's_sign": {"agree": 4, "disagree": 0}, "on_each_pair's_order": {"agree": 6, "disagree": 0}, "mean_difference": 0.312, "mean_absolute_difference_as_percent_of_the_mean_size": 20.3, "mean_absolute_difference_in_changes_between_members_as_percent_of_their_mean_size": 21.1}, "RPBE against r²SCAN+rVV10": {"on_each_member's_sign": {"agree": 6, "disagree": 0}, "on_each_pair's_order": {"agree": 13, "disagree": 2}, "mean_difference": 0.135, "mean_absolute_difference_as_percent_of_the_mean_size": 11.4, "mean_absolute_difference_in_changes_between_members_as_percent_of_their_mean_size": 37.1}}}, {"quantity": "the saddle's energy from the gas, in eV", "methods_and_checks": ["Plane-wave PAW DFT on slabs in the DFT code, with no zero-point terms. A learned potential proposed the structures, r²SCAN+rVV10 converged them, and any other method is a single point on those. This sort of step missed our check against measurements. Against 3 measured activation energies of hydrides' and HCl's sticking on Si(001) and Ge(001), with zero-point terms added and the lowest of our mechanisms for each, r²SCAN+rVV10 was off by 0.33 eV on average (98% of their mean size), and too low in each. On the same structures the error was 0.26 eV (77%) in HSE06-D3(BJ), 0.21 eV (62%) in rev-vdW-DF2, 0.19 eV (57%) in RPBE. An apparent activation energy of sticking is only a rough measure of the saddle's energy from the gas. RPBE has no dispersion term, so can put a state that dispersion binds, as it does a large adsorbed molecule, far too high. The methods' agreement is therefore also counted without it."], "members": [{"member": "(001)-c(4×4)α, at the two atoms of one dimer (bare Ga and bare As)", "r²SCAN+rVV10": 0.72, "HSE06-D3(BJ)": 0.63, "rev-vdW-DF2": 0.82, "RPBE": 1.19}, {"member": "(001)-c(4×4)β, at the two atoms of one dimer (bare As and bare As)", "note": "Its own record lists a doubt. ", "r²SCAN+rVV10": 1.38, "HSE06-D3(BJ)": 1.26, "rev-vdW-DF2": 1.39, "RPBE": 1.79}, {"member": "(001)-β2(2×4), at the two atoms of one dimer (bare As and bare As)", "note": "Its own record lists a doubt. ", "r²SCAN+rVV10": 1.76, "HSE06-D3(BJ)": 1.65, "rev-vdW-DF2": 1.64, "RPBE": 2.01, "ωB97M-V": 2.13}, {"member": "(110), at two bonded surface atoms (bare Ga and bare As)", "note": "Its own record lists a doubt.", "r²SCAN+rVV10": 0.83, "HSE06-D3(BJ)": 0.74, "rev-vdW-DF2": 0.93, "RPBE": 1.33, "ωB97M-V": 1.02}, {"member": "(111)A-2×2, at two bonded surface atoms (bare Ga and bare As)", "note": "Its own record lists a doubt. Its reaction energy is for the product in which SiH₃ goes to the Ga atom and H to the As atom, and its other values are for a path on which SiH₃ goes to the As atom and H to the Ga atom.", "r²SCAN+rVV10": 0.7, "HSE06-D3(BJ)": 0.59, "rev-vdW-DF2": 0.91, "RPBE": 1.4, "ωB97M-V": 0.85}, {"member": "(111)B-2×2, at two atoms of one trimer (bare As and bare As)", "note": "Its own record lists a doubt. ", "r²SCAN+rVV10": 1.72, "HSE06-D3(BJ)": 1.63, "rev-vdW-DF2": 1.67, "RPBE": 1.95, "ωB97M-V": 2.05}], "agreement": {"margin": 0.03, "all methods but RPBE": {"on_each_member's_sign": {"agree": 6, "disagree": 0}, "on_each_pair's_order": {"agree": 12, "disagree": 1, "too_close_to_tell": 2}}, "all methods": {"on_each_member's_sign": {"agree": 6, "disagree": 0}, "on_each_pair's_order": {"agree": 12, "disagree": 2, "too_close_to_tell": 1}}, "HSE06-D3(BJ) against r²SCAN+rVV10": {"on_each_member's_sign": {"agree": 6, "disagree": 0}, "on_each_pair's_order": {"agree": 13, "disagree": 0, "too_close_to_tell": 2}, "mean_difference": -0.102, "mean_absolute_difference_as_percent_of_the_mean_size": 8.6, "mean_absolute_difference_in_changes_between_members_as_percent_of_their_mean_size": 2.6}, "rev-vdW-DF2 against r²SCAN+rVV10": {"on_each_member's_sign": {"agree": 6, "disagree": 0}, "on_each_pair's_order": {"agree": 12, "disagree": 0, "too_close_to_tell": 3}, "mean_difference": 0.0417, "mean_absolute_difference_as_percent_of_the_mean_size": 8.3, "mean_absolute_difference_in_changes_between_members_as_percent_of_their_mean_size": 24.7}, "ωB97M-V against r²SCAN+rVV10": {"on_each_member's_sign": {"agree": 4, "disagree": 0}, "on_each_pair's_order": {"agree": 6, "disagree": 0}, "mean_difference": 0.26, "mean_absolute_difference_as_percent_of_the_mean_size": 20.8, "mean_absolute_difference_in_changes_between_members_as_percent_of_their_mean_size": 19.7}, "RPBE against r²SCAN+rVV10": {"on_each_member's_sign": {"agree": 6, "disagree": 0}, "on_each_pair's_order": {"agree": 13, "disagree": 1, "too_close_to_tell": 1}, "mean_difference": 0.427, "mean_absolute_difference_as_percent_of_the_mean_size": 36.0, "mean_absolute_difference_in_changes_between_members_as_percent_of_their_mean_size": 35.7}}}, {"quantity": "the adsorption energy, in eV", "methods_and_checks": ["Plane-wave PAW DFT on slabs in the DFT code, with no zero-point terms. A learned potential proposed the structures, r²SCAN+rVV10 converged them, and any other method is a single point on those. This sort of step missed our check against measurements. Against 3 measured activation energies of hydrides' and HCl's sticking on Si(001) and Ge(001), with zero-point terms added and the lowest of our mechanisms for each, r²SCAN+rVV10 was off by 0.33 eV on average (98% of their mean size), and too low in each. On the same structures the error was 0.26 eV (77%) in HSE06-D3(BJ), 0.21 eV (62%) in rev-vdW-DF2, 0.19 eV (57%) in RPBE. An apparent activation energy of sticking is only a rough measure of the saddle's energy from the gas. RPBE has no dispersion term, so can put a state that dispersion binds, as it does a large adsorbed molecule, far too high. The methods' agreement is therefore also counted without it."], "members": [{"member": "(001)-c(4×4)α, at the two atoms of one dimer (bare Ga and bare As)", "r²SCAN+rVV10": -0.34, "HSE06-D3(BJ)": -0.46, "rev-vdW-DF2": -0.27, "RPBE": 0.13}, {"member": "(001)-c(4×4)β, at the two atoms of one dimer (bare As and bare As)", "note": "Its own record lists a doubt. ", "r²SCAN+rVV10": -0.25, "HSE06-D3(BJ)": -0.38, "rev-vdW-DF2": -0.22, "RPBE": 0.19}, {"member": "(001)-β2(2×4), at the two atoms of one dimer (bare As and bare As)", "note": "Its own record lists a doubt. ", "r²SCAN+rVV10": -0.35, "HSE06-D3(BJ)": -0.47, "rev-vdW-DF2": -0.28, "RPBE": 0.16, "ωB97M-V": -0.4}, {"member": "(110), at two bonded surface atoms (bare Ga and bare As)", "note": "Its own record lists a doubt.", "r²SCAN+rVV10": -0.35, "HSE06-D3(BJ)": -0.47, "rev-vdW-DF2": -0.29, "RPBE": 0.14, "ωB97M-V": -0.39}, {"member": "(111)A-2×2, at two bonded surface atoms (bare Ga and bare As)", "note": "Its own record lists a doubt. Its reaction energy is for the product in which SiH₃ goes to the Ga atom and H to the As atom, and its other values are for a path on which SiH₃ goes to the As atom and H to the Ga atom.", "r²SCAN+rVV10": -0.23, "HSE06-D3(BJ)": -0.33, "rev-vdW-DF2": -0.19, "RPBE": 0.13, "ωB97M-V": -0.27}, {"member": "(111)B-2×2, at two atoms of one trimer (bare As and bare As)", "note": "Its own record lists a doubt. ", "r²SCAN+rVV10": -0.24, "HSE06-D3(BJ)": -0.39, "rev-vdW-DF2": -0.24, "RPBE": 0.14, "ωB97M-V": -0.31}], "agreement": {"margin": 0.03, "all methods but RPBE": {"on_each_member's_sign": {"agree": 6, "disagree": 0}, "on_each_pair's_order": {"agree": 8, "disagree": 0, "too_close_to_tell": 7}}, "all methods": {"on_each_member's_sign": {"agree": 0, "disagree": 6}, "on_each_pair's_order": {"agree": 2, "disagree": 1, "too_close_to_tell": 12}}, "HSE06-D3(BJ) against r²SCAN+rVV10": {"on_each_member's_sign": {"agree": 6, "disagree": 0}, "on_each_pair's_order": {"agree": 9, "disagree": 0, "too_close_to_tell": 6}, "mean_difference": -0.123, "mean_absolute_difference_as_percent_of_the_mean_size": 42.0, "mean_absolute_difference_in_changes_between_members_as_percent_of_their_mean_size": 27.5}, "rev-vdW-DF2 against r²SCAN+rVV10": {"on_each_member's_sign": {"agree": 6, "disagree": 0}, "on_each_pair's_order": {"agree": 8, "disagree": 0, "too_close_to_tell": 7}, "mean_difference": 0.045, "mean_absolute_difference_as_percent_of_the_mean_size": 15.3, "mean_absolute_difference_in_changes_between_members_as_percent_of_their_mean_size": 48.0}, "ωB97M-V against r²SCAN+rVV10": {"on_each_member's_sign": {"agree": 4, "disagree": 0}, "on_each_pair's_order": {"agree": 4, "disagree": 0, "too_close_to_tell": 2}, "mean_difference": -0.05, "mean_absolute_difference_as_percent_of_the_mean_size": 17.1, "mean_absolute_difference_in_changes_between_members_as_percent_of_their_mean_size": 21.3}, "RPBE against r²SCAN+rVV10": {"on_each_member's_sign": {"agree": 0, "disagree": 6}, "on_each_pair's_order": {"agree": 2, "disagree": 0, "too_close_to_tell": 13}, "mean_difference": 0.442, "mean_absolute_difference_as_percent_of_the_mean_size": 150.6, "mean_absolute_difference_in_changes_between_members_as_percent_of_their_mean_size": 108.8}}}, {"quantity": "the reaction energy, in eV", "methods_and_checks": ["Plane-wave PAW DFT on slabs in the DFT code, with no zero-point terms. A learned potential proposed the structures, r²SCAN+rVV10 converged them, and any other method is a single point on those. This sort of step missed our check against measurements. Against 3 measured activation energies of hydrides' and HCl's sticking on Si(001) and Ge(001), with zero-point terms added and the lowest of our mechanisms for each, r²SCAN+rVV10 was off by 0.33 eV on average (98% of their mean size), and too low in each. On the same structures the error was 0.26 eV (77%) in HSE06-D3(BJ), 0.21 eV (62%) in rev-vdW-DF2, 0.19 eV (57%) in RPBE. An apparent activation energy of sticking is only a rough measure of the saddle's energy from the gas. RPBE has no dispersion term, so can put a state that dispersion binds, as it does a large adsorbed molecule, far too high. The methods' agreement is therefore also counted without it."], "members": [{"member": "(001)-c(4×4)α, at the two atoms of one dimer (bare Ga and bare As)", "r²SCAN+rVV10": -0.53, "HSE06-D3(BJ)": -0.69, "rev-vdW-DF2": -0.34, "RPBE": 0.08}, {"member": "(001)-c(4×4)β, at the two atoms of one dimer (bare As and bare As)", "note": "Its own record lists a doubt. ", "r²SCAN+rVV10": -0.34, "HSE06-D3(BJ)": -0.55, "rev-vdW-DF2": -0.17, "RPBE": 0.32}, {"member": "(001)-β2(2×4), at the two atoms of one dimer (bare As and bare As)", "note": "Its own record lists a doubt. ", "r²SCAN+rVV10": -0.45, "HSE06-D3(BJ)": -0.62, "rev-vdW-DF2": -0.26, "RPBE": 0.27, "ωB97M-V": -0.61}, {"member": "(110), at two bonded surface atoms (bare Ga and bare As)", "note": "Its own record lists a doubt.", "r²SCAN+rVV10": -0.68, "HSE06-D3(BJ)": -0.84, "rev-vdW-DF2": -0.5, "RPBE": 0.04, "ωB97M-V": -0.72}, {"member": "(111)A-2×2, at two bonded surface atoms (bare Ga and bare As)", "note": "Its own record lists a doubt. Its reaction energy is for the product in which SiH₃ goes to the Ga atom and H to the As atom, and its other values are for a path on which SiH₃ goes to the As atom and H to the Ga atom.", "r²SCAN+rVV10": -0.13, "HSE06-D3(BJ)": -0.25, "rev-vdW-DF2": 0.06, "RPBE": 0.34, "ωB97M-V": -0.09}, {"member": "(111)B-2×2, at two atoms of one trimer (bare As and bare As)", "note": "Its own record lists a doubt. ", "r²SCAN+rVV10": -0.18, "HSE06-D3(BJ)": -0.41, "rev-vdW-DF2": -0.08, "RPBE": 0.43, "ωB97M-V": -0.28}], "agreement": {"margin": 0.03, "all methods but RPBE": {"on_each_member's_sign": {"agree": 5, "disagree": 1}, "on_each_pair's_order": {"agree": 15, "disagree": 0}}, "all methods": {"on_each_member's_sign": {"agree": 0, "disagree": 6}, "on_each_pair's_order": {"agree": 13, "disagree": 1, "too_close_to_tell": 1}}, "HSE06-D3(BJ) against r²SCAN+rVV10": {"on_each_member's_sign": {"agree": 6, "disagree": 0}, "on_each_pair's_order": {"agree": 15, "disagree": 0}, "mean_difference": -0.175, "mean_absolute_difference_as_percent_of_the_mean_size": 45.5, "mean_absolute_difference_in_changes_between_members_as_percent_of_their_mean_size": 18.2}, "rev-vdW-DF2 against r²SCAN+rVV10": {"on_each_member's_sign": {"agree": 5, "disagree": 1}, "on_each_pair's_order": {"agree": 15, "disagree": 0}, "mean_difference": 0.17, "mean_absolute_difference_as_percent_of_the_mean_size": 44.2, "mean_absolute_difference_in_changes_between_members_as_percent_of_their_mean_size": 13.3}, "ωB97M-V against r²SCAN+rVV10": {"on_each_member's_sign": {"agree": 4, "disagree": 0}, "on_each_pair's_order": {"agree": 6, "disagree": 0}, "mean_difference": -0.065, "mean_absolute_difference_as_percent_of_the_mean_size": 23.6, "mean_absolute_difference_in_changes_between_members_as_percent_of_their_mean_size": 34.4}, "RPBE against r²SCAN+rVV10": {"on_each_member's_sign": {"agree": 0, "disagree": 6}, "on_each_pair's_order": {"agree": 13, "disagree": 1, "too_close_to_tell": 1}, "mean_difference": 0.632, "mean_absolute_difference_as_percent_of_the_mean_size": 164.1, "mean_absolute_difference_in_changes_between_members_as_percent_of_their_mean_size": 41.7}}}]}